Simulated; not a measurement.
{"formula": "Sc5ZrAu4", "space_group": "P4/mmm", "property": "optical response and colour of a metal", "method": {"name": "r²SCAN", "program": "dft", "known_error": "In our tests on 21 metals, its reflectance near 633 nm missed the measured one by 4 percentage points in the median, but by 19 to 28 in copper, TiN and AuAl₂, and in an earlier test by 38 in VN."}, "notes": ["The spectrum is that of independent particles, without local fields or spin–orbit coupling. The free electrons' damping isn't calculated, but taken as 0.1 eV. The transitions between bands are smeared by 0.1 eV, and their lifetimes, which would smooth peaks and dips, are left out.", "A reflectance is a flat surface's at normal incidence, and the colour is that of its mirror reflection in daylight. They and ε are means over polarisations. The film is free-standing and has that mean ε, and the sunlight is AM1.5G. The sphere is far smaller than the wavelength, and a value for a range is a mean over photon energy. The dip is the lowest clear local minimum from 390 to 750 nm, and its place is only rough.", "r²SCAN puts the filled d bands of Au too high, so any transitions from them begin too low, in a true metal by some tenths of an eV.", "The lowest plasmon is taken as the first energy at which ε₁ rises through zero with an ε₂ under 2, or under 5 if that zero is sharp. The strongest peak of energy loss can lie far higher. Over 8 eV ε₁ often grazes zero, so the plasmon can be many eV wide, and another zero could have counted. Its energy hasn't been tested against measurement."], "structure": {"cell": {"a": 3.345, "c": 18.11}, "sites": [["Sc", "1a", 0, 0, 0], ["Sc", "2g", 0, 0, 0.19], ["Sc", "2g", 0, 0, 0.3801], ["Zr", "1d", 0.5, 0.5, 0.5], ["Au", "2h", 0.5, 0.5, 0.0949], ["Au", "2h", 0.5, 0.5, 0.2862]], "relaxed_in": "r²SCAN", "starting_structure": "a calculated one from the Alexandria database"}, "values": {"unscreened_plasma_energy_of_free_electrons_eV": 4.07, "least_unscreened_plasma_energy_over_polarisations_eV": 2.42, "polarisation_of_plasmon_and_onset": "across c", "lowest_plasmon_eV": 12.35, "interband_onset_eV": null, "reflectance_percent": {"450 nm": 34, "550 nm": 43, "633 nm": 53, "650 nm": 55}, "permittivity_at_633_nm": {"ε1": -4.2, "ε2": 9.0}, "dip_in_reflectance": {"wavelength_nm": 430, "reflectance_percent": 33}, "interband_ε2": {"0.5 eV": 85, "0.75 eV": 40, "1 eV": 30, "1.25 eV": 19, "1.5 eV": 12, "2 eV": 8.6, "3 eV": 7.9, "5 eV": 6.5}, "plasmonic_quality_−ε1/ε2_at_633_nm": 0.47, "colour_CIELAB": {"L*": 73, "a*": 2, "b*": 11, "C*": 11}, "sunlight_absorbed_by_an_opaque_piece_percent": 40, "daylight_through_a_10_nm_film_percent": 44, "width_of_hyperbolic_range_eV": 0.0, "absorption_of_a_small_sphere_in_water_um2_per_um3": {"400 to 700 nm": 26, "700 to 1350 nm": 6.8}, "mean_interband_ε2_from_800_to_2500_nm": 32}, "ground_state": {"method": "r²SCAN", "program": "dft", "energy_above_hull_meV_per_atom": 60, "magnetic_order": "none"}, "notes_on_the_results": {"notes": ["The free electrons' plasma energy is 4.07 eV (4.7 across c and 2.4 along c). The plasmon is given for light polarised across c, where the crystal conducts best. That polarisation's ε₁ first rises through zero at 2.64 eV, but with an ε₂ of 7.8 that is too damped to count as a plasmon. The lowest zero that is sharp, or has little loss, is the plasmon at 12.35 eV.", "Up to 8 eV, the mean ε₂ of the transitions between bands has local peaks of 9.5 at 4.0 eV and 11 at 5.8 eV. For light polarised across c, the ε₂ of the transitions between bands is already over 1 at 0.3 eV, the lowest energy that is looked at, so no onset is given. A clear window, in which it stays under 1 just above the plasmon, is looked for only where the plasmon lies under 5 eV.", "At 633 nm, depending on the polarisation, it reflects 50% across c and 58% along c, a contrast of 8 points.", "Between 0.5 and 5 eV, a small sphere of it in water absorbs with its most prominent peak at 4.40 eV, where its cross-section for each volume is 53 μm² per μm³ and ε is −0.40 + 6.5i for the polarisation that absorbs most. The sphere's plasmon needs ε₁ near −3.5 and a small ε₂.", "From 4.31 eV to 4.46 eV, ε₁ is negative for one polarisation and positive for another, and that is the widest of several such stretches. But to count as hyperbolic it has to be larger in size than ε₂ in both, and no such range is 0.05 eV wide. Within that stretch it comes nearest at 4.39 eV, where ε is 0.45 + 7.2i across c and −0.44 + 6.6i along c."]}, "run_times": {"this_property": ["r²SCAN single point with independent-particle optics (10 atoms, 324 k-points, 162-point k-mesh for the optics, 165 bands, k·p interpolation between the k-points): 1.8 min on 4 vCPUs (AMD EPYC)."]}}